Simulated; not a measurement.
{"formula": "MgV5O12", "space_group": "P1", "property": "relaxed structure and formation energy", "method": {"name": "r²SCAN+U (U = 1 eV on V)", "program": "dft", "known_error": "On oxides and halides with a U in our tests, it missed measured formation enthalpies by 0.03 eV per atom and volumes by 1% on average. Its competing phases and elements may have used any of our builds. Put on one zero, their energies agreed within 0.13 meV per atom in nine of ten, but about one magnetic run in fifty ended in another state."}, "notes": ["The hull is built from a list of measured and predicted phases of these elements, in the same method. Most of those were relaxed by a learned potential and then loosely by DFT, which in a few left the potential's cell as it was.", "The energies of the metals with a U, and of O₂, F₂ and Cl₂, each have a shift that is fitted to measured formation enthalpies.", "A label such as V1 counts that element's sites, in the structure's order.", "The formation energy is relative to hcp Mg, V's fitted energy and O₂'s fitted energy.", "In our tests on oxides, the gap in r²SCAN with a U missed measured ones by 0.5 eV on average, and was about as often too wide as too narrow.", "r²SCAN+U can choose the wrong magnetic order, or give one to a crystal that really has none."], "caution": "Some of these results are doubtful; see the notes after them.", "values": {"formation_energy_eV_per_atom": -2.464, "energy_above_hull_meV_per_atom": 43, "band_gap_eV": 0.57, "gap_is_direct": false, "least_direct_gap_eV": 0.65, "density_g_per_cm3": 3.24, "volume_Å3_per_atom": 13.4, "magnetic_order": "ferromagnetic", "kind_of_order_is_decided_in_this_method": false, "net_moment_μB_per_formula_unit": 3.0, "dimensions_of_bonding": 3, "is_polar": true, "nearest_neighbours_Å": {"V–O": 1.63, "Mg–O": 2.03}, "neighbours": {"Mg": "6 O at 2.03 to 2.20 Å [MgO₆ octahedron, angles 75 to 103°]", "V1": "6 O at 1.89 to 2.13 Å [VO₆ octahedron, uneven bonds, angles 77 to 101°]", "V2, V3 and V5": "4 O at 1.63 to 1.77 Å [VO₄ tetrahedron, angles 107 to 115°]", "V4": "4 O at 1.65 to 1.83 Å [VO₄ tetrahedron, uneven bonds, angles 98 to 118°]", "O1 and O12": "1 V at 1.63 to 1.65 Å and 1 Mg at 2.03 Å", "O2": "2 V at 1.81 and 1.89 Å (127° apart) and 1 Mg at 2.09 Å", "O3, O4, O9 and O10": "2 V at 1.71 to 1.83 Å (137 to 142° apart)", "O5, O8 and O11": "2 V (1 at 1.69 to 1.72 and 1 at 2.05 to 2.13 Å) and 1 Mg at 2.11 to 2.20 Å", "O6 and O7": "2 V (1 at 1.65 to 1.69 and 1 at 1.96 to 2.02 Å) (149 to 153° apart)"}, "shortest_distances_of_other_pairs_Å": {"Mg–V": 3.19, "V–V": 3.29}, "lowest_mixture_of_other_formulas": [{"formula": "VO2", "space_group": "P2_1/c", "share_of_atoms": 0.5, "formation_energy_eV_per_atom": -2.465, "structure_is_from": "our own calculations"}, {"formula": "MgV2O6", "space_group": "C2/c", "share_of_atoms": 0.5, "formation_energy_eV_per_atom": -2.549, "structure_is_by_analogy": true}], "energy_above_that_mixture_meV_per_atom": 43}, "structure": {"cell": {"a": 5.759, "b": 6.671, "c": 6.746, "alpha": 84.26, "beta": 74.37, "gamma": 75.23}, "sites": [["Mg", "1a", 0.0012, 0.0007, -0.0016], ["V", "1a", 0.4837, 0.8338, 0.1691], ["V", "1a", 0.4937, 0.3066, 0.2852], ["V", "1a", 0.5095, 0.705, 0.692], ["V", "1a", 0.9873, 0.1231, 0.4793], ["V", "1a", 0.9985, 0.5304, 0.8775], ["O", "1a", 0.0074, 0.3041, 0.9968], ["O", "1a", 0.1409, 0.9596, 0.2599], ["O", "1a", 0.2041, 0.2918, 0.4303], ["O", "1a", 0.3023, 0.541, 0.7409], ["O", "1a", 0.4032, 0.8793, 0.8807], ["O", "1a", 0.4739, 0.5433, 0.1648], ["O", "1a", 0.5274, 0.8135, 0.4586], ["O", "1a", 0.6072, 0.1014, 0.1226], ["O", "1a", 0.6912, 0.2736, 0.4476], ["O", "1a", 0.8071, 0.5593, 0.7059], ["O", "1a", 0.8736, 0.7256, 0.0451], ["O", "1a", 0.993, 0.9945, 0.7006]], "relaxed_in": "r²SCAN+U (U = 1 eV on V)", "before_relaxation": {"source": "a calculated one from the Materials Project", "space_group": "P1", "cell": {"a": 5.885, "b": 6.792, "c": 6.886, "alpha": 84.76, "beta": 74.49, "gamma": 75.13}, "sites": [["Mg", "1a", 0, 0, 0], ["V", "1a", 0.4837, 0.8348, 0.1683], ["V", "1a", 0.4979, 0.3076, 0.2863], ["V", "1a", 0.5047, 0.7047, 0.6902], ["V", "1a", 0.9929, 0.1247, 0.4821], ["V", "1a", 0.995, 0.53, 0.8725], ["O", "1a", 0.0128, 0.3026, 0.9888], ["O", "1a", 0.1417, 0.961, 0.2568], ["O", "1a", 0.2151, 0.2898, 0.4381], ["O", "1a", 0.2947, 0.5463, 0.7332], ["O", "1a", 0.3999, 0.877, 0.8816], ["O", "1a", 0.4712, 0.5441, 0.1666], ["O", "1a", 0.5286, 0.8154, 0.4586], ["O", "1a", 0.6101, 0.1004, 0.1237], ["O", "1a", 0.7018, 0.2803, 0.4389], ["O", "1a", 0.798, 0.5534, 0.7075], ["O", "1a", 0.8698, 0.7254, 0.0421], ["O", "1a", 0.9911, 0.9945, 0.7035]]}}, "notes_on_the_results": {"notes": ["DFT reaches this structure both by itself and after a learned potential has taken the relaxation's first steps. No distortion of lower symmetry was looked for, except any that an order of spins or orbitals brings, so the crystal may be unstable against one.", "Through its 6 O, Mg shares edges with 2 V, and corners with 6 V. Through its 6 O, V1 shares edges with 2 Mg, and corners with 6 V (V–O–V 123 to 153°). Through their 4 O, V2 and V3 each share corners with 1 Mg and 4 V (V–O–V 125 to 153°). Through their 4 O, V4 and V5 each share corners with 2 Mg and 3 V (V–O–V 123 to 142°).", "The MgV₂O₆ in the mixture lies 12 meV per atom below a measured form, which is in space group C2/m (COD 1522587).", "Another structure of this formula, one from the Materials Project in space group C2, lies 3 meV per atom below the crystal, which counts as a tie, and has nearly the same volume.", "The magnetic order is undecided, since the lowest states are too close to rank with confidence.", "The gap depends on the order: in r²SCAN+U and on the same k-points, another state, with opposed spins and no net moment, has a gap that is 0.06 eV wider.", "Occupations of the d shells' natural orbitals, out of 1 for each spin, with U = 1 eV on V: V1, majority 0.94, 0.92, 0.33, 0.22, 0.20 and minority 0.21, 0.18, 0.10, 0.07 × 2; V2, majority 0.41, 0.37, 0.33, 0.32, 0.29 and minority 0.34, 0.32, 0.31, 0.27, 0.25; V3, majority 0.38, 0.36, 0.34, 0.31, 0.29 and minority 0.35, 0.34, 0.31, 0.27, 0.26; V4, majority 0.84, 0.35, 0.32, 0.29, 0.24 and minority 0.30, 0.28, 0.26, 0.20, 0.14. Other sites are left out.", "The electrons with a U may settle in several states, and this is the lowest that a search found in this cell.", "The band gap is indirect, from the zone-boundary point k = (0, 0, 0.5) to the zone-boundary point k = (0.5, 0, 0.5). Both edges of the gap belong to the majority spin. The least direct gap within one spin lies at the zone-boundary point k = (0.5, 0, 0.5). Here k is in the reciprocal axes of the conventional cell."]}, "run_times": {"relaxation_and_ground_state": ["The learned potential PET-OMat, first guess at the structure, which DFT may not use (18 atoms): 12 s on 4 vCPUs (AMD EPYC).", "r²SCAN+U single point, 35 runs: from 11 s (18 atoms, 36 k-points, spin-polarised) to 4.7 min (72 atoms, 48 k-points, spin-polarised) on 16 vCPUs (AMD EPYC), summing to 35 min.", "r²SCAN+U single point, 2 runs (18 atoms, 24 k-points, spin-polarised, light settings): 16 to 27 s each on 4 vCPUs (AMD EPYC).", "r²SCAN+U search for the lowest filling of the orbitals, 3 runs (18 atoms, 12 k-points, spin-polarised, light settings): 23 to 57 s each on 4 vCPUs (AMD EPYC), summing to 2.2 min.", "r²SCAN+U relaxation, 8 runs: from 27 s (18 atoms, 36 k-points, spin-polarised, 9 steps) to 7.0 min (36 atoms, 40 k-points, spin-polarised, 24 steps) on 16 vCPUs (AMD EPYC), summing to 22 min.", "r²SCAN+U single point with band energies, 3 runs (18 atoms, 192 k-points, spin-polarised): from 38 s (bands at 45 k-points) to 93 s (bands at 295 k-points) on 16 vCPUs (AMD EPYC), summing to 3.0 min.", "Together these used 16 vCPU-hours."]}}